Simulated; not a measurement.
{"formula": "Ba5Nd8Mn4O21", "space_group": "I4/m", "property": "orbital make-up of the electronic states", "method": {"name": "r²SCAN+U (U = 1.7 eV on Mn), with Löwdin's projections of the states", "program": "our DFT code", "known_error": "In our tests on eleven compounds of Cr to Ni, VASP's U, which acts on other orbitals than our DFT code's, gave the d states 1 to 9 points more of the valence edge, in one made the lowest empty state another band's, and moved the d states' centre up by up to 0.4 eV and the anion's p down by up to 0.6 in the five where those were compared, while another choice of orbitals often changes a share by 10 to 60% of itself."}, "notes": ["Our DFT code projects the states on free atoms' orbitals, made orthogonal by Löwdin's method, and our own script averages over energy, so counts and shares are approximate.", "A shell's centre is the mean energy of the middle 80% of its filled states, over all its element's atoms, and its marks are the means around their 10% and 90% points. Its count includes its share of the bonds, so a formally empty shell has one too.", "What a shell has below the lowest energy that is counted, as in the 2s bands of N, O and F, is left out, so its count can be short.", "Energies are from the valence-band top, and states are counted down to −12 eV, or −17 for Ba 5p. A shell may have gaps between its marks, so its centre is a mean and needn't be a level. Weight in a distant band can pull a mark far out, and the centre too.", "The U lowers the filled states of the shell that it acts on and raises the empty ones, so these figures depend on its size.", "The shares of the highest filled and the lowest empty state are means over any states that are degenerate with them. Those within 0.3 eV can differ, since a flatter band nearby can outweigh that state.", "The rest of the states lies in shells that aren't named, such as most elements' outer s, or in no orbital, as between the atoms. Most metals' empty p shells aren't projected on, so their neighbours' counts and shares take in part of that weight.", "The empty d shell of Ba is projected on for the shares, and not for the counts.", "The d shells of Ba and Nd are wide enough to take in part of the neighbours' states, so their weight in the filled states can be too high.", "These states are calculated without spin–orbit coupling, which would split Ba 5p.", "The remaining notes are on the crystal's structure and ground state.", "Nd is calculated as trivalent, with its 4f electrons held in the core, so their moment and levels are left out. Its PAW file is pslibrary's, regenerated with an added f projector that was set by agreement with VASP.", "In our tests on oxides of divalent Mn or Ni, the gap in r²SCAN with a U was mostly too narrow, by up to 1.8 eV.", "r²SCAN+U can choose the wrong magnetic order, or give one to a crystal that really has none."], "caution": "The crystal's structure or ground state is in some doubt; see the notes after the results.", "values": {"filled_shells": {"Ba 5p": {"electrons_per_atom": 5.9, "centre_eV": -12.67, "lower_mark_eV": -12.9, "upper_mark_eV": -12.4}, "Nd 5d": {"electrons_per_atom": 1.3, "centre_eV": -3.72, "lower_mark_eV": -4.8, "upper_mark_eV": -2.3}, "Mn 3d": {"electrons_per_atom": 5.2, "centre_eV": -2.94, "lower_mark_eV": -4.7, "upper_mark_eV": -0.6}, "O 2p": {"electrons_per_atom": 5.0, "centre_eV": -3.09, "lower_mark_eV": -4.5, "upper_mark_eV": -1.7}}, "shares_within_0.3_eV_of_the_valence_band_top_percent": {"Mn 3d": 46, "O 2p": 45, "Nd 5d": 4, "the rest": 5}, "shares_within_0.3_eV_of_the_conduction_band_bottom_percent": {"Nd 5d": 44, "Ba 5d": 29, "Mn 3d": 12, "O 2p": 11, "the rest": 5}, "shares_of_the_highest_filled_state_percent": {"O 2p": 47, "Mn 3d": 45, "Nd 5d": 3, "the rest": 4}, "shares_of_the_lowest_empty_state_percent": {"Nd 5d": 50, "Ba 5d": 22, "Mn 3d": 13, "O 2p": 10, "the rest": 4}}, "structure": {"cell": {"a": 14.272, "c": 5.908}, "sites": [["Ba", "2a", 0, 0, 0], ["Ba", "8h", 0.1357, 0.469, 0], ["Nd", "8h", 0.1681, 0.7531, 0], ["Nd", "8h", 0.3562, 0.5887, 0], ["Mn", "8h", 0.0405, 0.253, 0], ["O", "2b", 0, 0, 0.5], ["O", "8h", 0.0316, 0.6229, 0], ["O", "16i", 0.0458, 0.8207, 0.2469], ["O", "16i", 0.1469, 0.2608, 0.2448]], "relaxed_in": "r²SCAN+U (U = 1.7 eV on Mn)", "starting_structure": "a measured one from the Crystallography Open Database"}, "ground_state": {"method": "r²SCAN+U", "program": "our DFT code", "energy_above_hull_meV_per_atom": 0, "magnetic_order_without_4f_moments": "antiferromagnetic"}, "notes_on_the_results": {"notes": ["The highest energy at which Ba 5p holds most of the states is −12.44 eV, and the next band begins 7.15 eV above that.", "The remaining notes are on the crystal's structure and ground state.", "The lowest calculated mixture of competing phases rests on the fitted energy of Mn, with which that metal's compounds are usually off by 0.1 eV for each of its atoms, and seldom by over 0.3. Alloys and other metal-rich compounds of Mn are left out in r²SCAN+U, and one of them might lower the mixture."]}, "run_times": {"this_property": ["Our DFT code, r²SCAN+U single point with density of states, 2 runs (76 atoms, 3×3×3 k-mesh, 180-point k-mesh for the density of states, spin-polarised): 20 to 21 min each on 16 vCPUs (AMD EPYC).", "Of these, the runs added for the analysis of the shells (methods run: r²SCAN+U) used 5.2 vCPU-hours.", "Of these, the runs added for the analysis of the band edges (methods run: r²SCAN+U) used 5.6 vCPU-hours.", "A calculation may also rest on runs that weren't added for it."]}}